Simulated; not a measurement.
{"formula": "Ag3Au7Sn2", "space_group": "P2/m", "property": "orbital make-up of the electronic states", "method": {"name": "r²SCAN, with Löwdin's projections of the states", "program": "our DFT code", "known_error": "In our tests on 61 crystals, our DFT code and VASP agreed within 0.05 eV on a centre and 1 point on a share nine times in ten, but another choice of orbitals often changes a share by 10 to 60% of itself, and typically moves a centre by 0.1 eV, or by 0.3 for an early metal's d and 0.7 for a metal's p."}, "notes": ["Our DFT code projects the states on free atoms' orbitals, made orthogonal by Löwdin's method, and our own script averages over energy, so counts and shares are approximate.", "A shell's centre is the mean energy of the middle 80% of its filled states, over all its element's atoms, and its marks are the means around their 10% and 90% points. Its count includes its share of the bonds, so a formally empty shell has one too.", "Energies are from the Fermi level, and states are counted down to −12 eV, or −17 for Sn 5s and Sn 5p. A shell may have gaps between its marks, so its centre is a mean and needn't be a level. Weight in a distant band can pull a mark far out, and the centre too.", "Densities of states are of both spins, and are converged to about 5%, except beside narrow peaks and in dips. Those at the Fermi level are averaged over about 0.1 eV, so beside a steep edge they take in its tail.", "These states are calculated without spin–orbit coupling, which would split Au 5d and Sn 5p."], "caution": "Some of these results are doubtful; see the notes after them.", "structure": {"cell": {"a": 3.979, "b": 4.118, "c": 14.637, "beta": 97.67}, "sites": [["Ag", "1a", 0, 0, 0], ["Ag", "2n", 0.2144, 0.5, 0.4281], ["Au", "1e", 0.5, 0.5, 0], ["Au", "2m", 0.2883, 0, 0.576], ["Au", "2m", 0.4293, 0, 0.8564], ["Au", "2n", 0.0752, 0.5, 0.1539], ["Sn", "2m", 0.1421, 0, 0.2858]], "relaxed_in": "r²SCAN", "starting_structure": "a calculated one from the Alexandria database"}, "values": {"filled_shells": {"Ag 4d": {"electrons_per_atom": 9.9, "centre_eV": -4.78, "lower_mark_eV": -6.3, "upper_mark_eV": -3.2}, "Au 5d": {"electrons_per_atom": 9.7, "centre_eV": -4.52, "lower_mark_eV": -6.3, "upper_mark_eV": -2.8}, "Sn 5s": {"electrons_per_atom": 1.7, "centre_eV": -7.46, "lower_mark_eV": -9.7, "upper_mark_eV": -1.6}, "Sn 5p": {"electrons_per_atom": 2.8, "centre_eV": -3.62, "lower_mark_eV": -6.8, "upper_mark_eV": -0.5}}, "states_at_the_fermi_level_per_eV_per_atom": 0.34, "mean_states_per_eV_per_atom_in_ranges_from_the_fermi_level": {"−1.5 to 0 eV": 0.31, "−0.3 to 0 eV": 0.34, "0 to 0.3 eV": 0.33, "0 to 1.5 eV": 0.32}, "shares_at_the_fermi_level_percent": {"Sn 5p": 28, "Au 5d": 18, "Sn 5s": 5, "Ag 4d": 4, "the rest": 46}, "states_at_the_fermi_level_per_eV_per_atom_of_its_element": {"Ag 4d": 0.05, "Au 5d": 0.1, "Sn 5s": 0.1, "Sn 5p": 0.57}}, "ground_state": {"method": "r²SCAN", "program": "our DFT code", "energy_above_hull_meV_per_atom": 79, "magnetic_order": "none"}, "notes_on_the_results": {"notes": ["Within 1.5 eV of the Fermi level the density of states, per eV and atom and averaged over about 0.1 eV, is highest (0.35) at −0.25 eV. Within 1.5 eV of the Fermi level it is lowest (0.29) at −0.80 eV.", "The rest of the states lies in shells that aren't named, such as most elements' outer s, or in no orbital, as between the atoms. At the Fermi level it is so large that the named shells are a poor description. Most metals' empty p shells aren't projected on, so their neighbours' counts and shares take in part of that weight.", "The remaining notes are on the crystal's structure and ground state.", "The crystal's structure is within 0.1 Å of space group Cmmm."]}, "run_times": {"this_property": ["Our DFT code, r²SCAN single point with density of states (12 atoms, 243 k-points, 1,360-point k-mesh for the density of states): 66 s on 16 vCPUs (Intel Xeon)."]}}